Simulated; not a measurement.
{"formula": "Bi3TeCl7", "space_group": "P3m1", "property": "effective masses", "method": {"name": "r²SCAN+rVV10 without spin–orbit coupling or phonons, as the bare bands' conductivity masses, averaged over each edge's carriers at 300 K", "program": "The DFT code and BoltzTraP2 26.3.1"}, "notes": ["A carrier's mass is the harmonic mean over directions.", "The distance to the next band is the least at one k-point, among the states within 0.1 eV of the edge.", "Spin–orbit coupling on its heavy atoms can change the masses markedly.", "The remaining notes are on the crystal's structure and ground state.", "Without spin–orbit coupling, the gap in r²SCAN+rVV10 of a compound of Pb, Bi or Po can be far wider than the real one, as it is in PbTe and Bi₂Te₃.", "With spin–orbit coupling a gap in r²SCAN+rVV10 is usually too narrow, so it needn't be nearer the real one than the gap without."], "caution": "Some of these results are doubtful; see the notes after them.", "structure": {"cell": {"a": 8.133, "c": 6.244}, "sites": [["Bi", "3d", 0.165, 0.835, 0], ["Te", "1a", 0, 0, 0.3044], ["Cl", "1b", "1/3", "2/3", 0.7227], ["Cl", "3d", 0.4912, 0.5088, 0.2367], ["Cl", "3d", 0.8358, 0.1642, 0.7637]], "relaxed_in": "r²SCAN+rVV10", "starting_structure": "a calculated one, made by putting other elements into a structure from the Materials Project or the Crystallography Open Database and relaxing it with the learned potential PET-OMat"}, "values": {"electron_mass_mₑ": 0.54, "electron_masses_by_direction_mₑ": {"in the ab plane": 0.38, "along c": 3.0}, "electron_density_of_states_mass_mₑ": 0.71, "effective_density_of_conduction_states_at_300_K_per_cm3": 1.5e+19, "conduction_bottom_at": "A", "distance_to_the_next_conduction_band_eV": 0.39, "hole_mass_mₑ": 3.9, "hole_masses_by_direction_mₑ": {"in the ab plane": 3.7, "along c": 4.3}, "hole_density_of_states_mass_mₑ": 5.4, "effective_density_of_valence_states_at_300_K_per_cm3": 3.2e+20, "valence_top_at": "H", "distance_to_the_next_valence_band_eV": 0.19}, "ground_state": {"method": "r²SCAN+rVV10", "program": "dft", "energy_above_hull_meV_per_atom": 47, "magnetic_order": "none"}, "notes_on_the_results": {"notes": ["With spin–orbit coupling the conduction bottom is at Γ, so the electrons' masses may differ from these."], "on_the_method": {"known_error": "We have no test on bands as narrow as its holes', whose masses depend strongly on the functional, and whose real carriers often hop as small polarons."}}, "run_times": {"this_property": ["r²SCAN+rVV10 single point with band energies (11 atoms, 36 k-points, bands at 26 k-points): 17 s on 4 vCPUs (Intel Xeon).", "r²SCAN+rVV10 single point with band energies, 4 runs (11 atoms, 36 k-points): from 13 s (bands at 172 k-points) to 44 s (bands at 320 k-points) on 16 vCPUs (Intel Xeon), summing to 95 s.", "BoltzTraP2, band interpolation and Boltzmann transport (11 atoms, 6 bands, 296 irreducible k-points): 3 s on 4 vCPUs (Intel Xeon).", "Together these used 27 vCPU-minutes."]}}